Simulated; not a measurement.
{"film": "TaN", "face": "ε-TaN(10-11)", "precursor": "Ta((CH3)3CN)(N(CH3)2)3", "co_reactants": ["NH3"], "about": "A calculated cycle of thermal atomic layer deposition (ALD), in growth on one face of the film itself, so it says nothing of nucleation on another material. Its values are calculated, and use a measurement only where they say so. The precursor and the process may never have been tried, and volatility wasn't calculated. * marks an adsorbed species, (g) a gas and (s) a solid. Formulas show which atoms are joined, and no multiple bonds.", "caveat": "In rev-vdW-DF2's tests of this slab with Cl, CO and an adatom, a finer k-mesh than the energies' moved an energy of adsorption by up to 0.02 eV (0.7%), a wider cell (where the site was the same) by 0.006 eV (0.3%), and more held layers by 0.03 eV (1.1%), where the percentages are of those energies' mean size. Vibrations are taken on a rigid slab, so by the reduced mass the stretch of a bond to one of its N, other than H's, can be a quarter or more too low. The film is taken to be this form of the crystal, though it may grow in another, or be amorphous.", "series": ["Thermal ALD on ε-TaN(10-11) with NH3, in which the metal's precursor changes", "Thermal ALD on ε-TaN(10-11) from Ta((CH3)3CN)(N(CH3)2)3, in which the co-reactant changes", "Thermal ALD from Ta((CH3)3CN)(N(CH3)2)3 and NH3, in which the film or its face changes"], "conditions": "Ta((CH3)3CN)(N(CH3)2)3 at 10 Pa for 2 s, then NH3 at 100 Pa for 10 s, each followed by 5 s in vacuum.", "method": {"slab": "The slab was cut from the crystal at rev-vdW-DF2's lattice (a = 5.210, c = 2.913 Å), and is 9.2 Å thick, with its lowest 58% of atoms held and N outermost. In rev-vdW-DF2 it had the lowest surface energy of 12 endings with the film's own formula, of 4 low-index faces that aren't polar, each in its smallest cell.", "dft": "Plane-wave PAW DFT in our DFT code. Each adsorbed fragment and each step was calculated alone on a slab about 11 to 14 Å wide. Learned potentials proposed poses and paths, and rev-vdW-DF2 gave the structures and the adsorbates' harmonic vibrations. r²SCAN+rVV10, optB88-vdW and RPBE are single points on those. optB88-vdW is close kin to rev-vdW-DF2, so their agreement shows little. RPBE has no dispersion, and can leave a molecule unbound on those structures, which acts as a false barrier to its landing, so its kinetics means little for bulky precursors.", "network": "The steps were listed by rule: the loss of each ligand, the scissions of small fragments, chosen transfers of H and of ligands, and the ways to volatile products. A step outside that list may be faster. A metal complex or silane that any of our cycles doses is taken only in the pose in which it lands, even where a step makes it on the face. Some have a form that is lower by 0.2 to about 2 eV, so such a step can be far too slow. A larger ligand breaks down only by the one or two routes that a rough search with the learned potential PET-MAD found easiest, and takes H in one order. That choice matters: for one Ru precursor, adding other cycles' carbon fragments cut the growth 7 to 600 times, and the precursor's own deposition thousands of times. On a nitride the metal can also take one NH3, or a fragment of it, which may have fewer H as ligands leave. It keeps that while its other ligands leave in one assumed order. The metal and its N then join a nitride as at a kink, bare or with one adsorbed O, or in the further run with one halogen, and nitrides can grow in every run. No N bridges two adsorbed metal atoms, and the slab's own N can be bonded to, but leaves only by way of the solid. An amine or a hydrazine gives the metal N only by breaking on the face. For crowding, species with only N, H and the metal count as a co-reactant's, whichever reactant brought their N.", "rates": "Harmonic transition-state theory, on the adsorbates' own modes less a saddle's lowest, with those under 50 cm⁻¹ raised to that, and ideal gases with their full entropy. There's no tunnelling, and equivalent paths count once. Diffusion and a molecule's landing in its adsorbed state are assumed to have no barrier. An atom joins or leaves a solid, with no barrier, as a bare adatom. On a flat face a lone one usually lies well above the solid, so the last ligand may leave more easily at a real step or island. A metal atom can also do so with one of the face's O, as at a kink, and in a further run with one halogen. Either can give etching, which may or may not be real. Where DFT's layers of a compound film's own elements, or of Al or Zn, gather into islands, atoms also pass straight between those and the solids, which can speed etching as well as growth, though a step's values are a lone adatom's. Other atoms first have to leave theirs.", "simulation": "Our own mean-field rate equations, with 15 sites a nm² and nothing fitted to measurements, ran from the clean face for up to 100 cycles. Residues can go on building up for thousands, so even a growth that isn't marked as still changing may later fall, or stop. By-products never return, one with a metal, Si or B but no C or H leaves no faster than its vapour pressure in that functional allows (where it isn't also a reactant, and the calculated solids and 100 Pa of O2 can make it up; RPBE's is often many powers of ten above the others', and can give false etching), and the face keeps its structure. In a cycle, residues stay on top and block the face, and a solid that their chemical potentials favour is only noted. The precursor was also run by itself, on the steps that all its cycles on this face share, and once more with its metal's carbides, nitrides, oxides and phosphides free to grow and one atomic layer of the film within reach. Any carbon of its own can also become graphite, with no barrier, in a third such run, and in no other. In those three its own O, and its N except on a nitride, are crowded as its other fragments are. No other solid has a surface of its own, so the model can miss the growth of an oxide that ends a real window. The cycles ended sooner only where they repeated exactly, or were very slow to integrate. Any others are marked as still changing if their deposit varied by over 5% plus 0.005 atoms a nm² in the last 30, unless they swing. A swing's mean can depend on the time steps. The metal and each calculated compound of the film's two elements can grow, with no barrier to nucleation or to mixing, though a bare metal atom reaches a compound only through its pure solid, and one atomic layer of the earlier film can react in each cycle, or in the whole of a reactant's run by itself. Many windows rest on that depth. Bare foreign adatoms that are under 1e-20 a site name no solid, unless the face also holds islands of them, or bare carbon chains.", "crowding": "A fragment's binding weakens as in DFT's layers of it, or of one with the same two or more atoms other than H, and steeply beyond the densest, which a small cell can make too sharp for a large ligand. Any other, and NH3, is raised by the layer's spreading pressure times its van der Waals footprint, and if it's volatile by at most its binding. Any attraction in DFT's layers is left out, unless single atoms gather into islands. A gas with a calculated vapour pressure counts as volatile above 1e-4 Pa, a sharp switch that can itself start or stop the growth. Only this cycle's own layers lend their curves, so another cycle on this face may crowd the same fragment differently. A molecule that may lie on top of the layer takes almost no room, so one that evaporates slowly can pile up past a layer. A metal complex's saddle is raised as its reactants are, and any other by the mean of its two sides. There are no hydrogen bonds between unlike species, so NH3 and H2O are hindered too much. In 5678 of our rev-vdW-DF2 calculations of a fragment or a saddle in a layer of another, made after this rule was chosen, the mean rise was 0.52 eV, and 0.80 eV by this rule, whose mean error was 0.50 eV (77% of the rises' mean size). 40% of those layers were of O, CO, Cl or F, and 75% on pure metals. A full layer can jam, since a step's products need their whole size in it, which can give a false lack of growth. Growth can be very sensitive to those sizes: making one residue 7% smaller cut one cycle's a hundredfold, and giving fragments that differ only in H their own sizes, in place of one, moved some onsets by over 200 K, in several functionals alike. The model also assumes that H crowds only H, that bare metal atoms crowd only each other, that a co-reactant's own O, N, halogen, Si, B, Al or Zn species crowd only each other (but for O beside a halide or oxide precursor), and that all the rest crowd each other. In DFT's layers those groups do crowd each other. The assumption stands in for a real layer's defects and for reactions on top of it, so the groups' amounts can add up to more than a real face holds. One further run has a single group. Where a layer was calculated in two cells, and its lone fragment binds more strongly in the wider one than in the narrower, that gain is left out, as is any smaller repulsion."}, "checks_against_measurements": ["This model missed our pass mark against published processes (70% of each outcome right, and temperatures within 50 K, better than guessing their median and 75% in order). So did an earlier version, whose cases guided its changes. It ran at its own doses, on flat faces, and is fitted to no case, but wasn't built blind to any. Growth counted, self-limited or not, at any temperature that the paper tried, unless one foreign solid stayed favoured. The figures are rev-vdW-DF2's. Its new cases are too few for a pass. Of 6 processes that grew the metal, it grew it in 3, but all of those are just old cases with one more dose. In 6 that grew an oxide or a nitride, it grew no metal, but nothing else either. For 7 precursors, its temperatures of decomposition were a mean 219 K from the published ones (42% of the absolute temperature; +162 K with its sign), or 120 K (23%; +40 K) if their carbon can become graphite, against 85 K for guessing their median. Many of the published ones are only upper bounds, and one is disputed. On the old cases, which are no test of the changes, it grew the metal in 19 of the 24 that did (RPBE in 4, and rev-vdW-DF2 in 2 if every adsorbate crowds every other), and wrongly in 3 of the 11 that didn't. It was off by 78 K (16%; +58 K) in 18 lowest reported temperatures of growth, against 47 K for guessing, and by 267 K (50%; +255 K) in 8 of decomposition, or 126 K (24%; +37 K) with graphite, against 86 K. Temperatures outside 50 to 650 °C count as those ends, and without graphite 9 of the 15 precursors didn't decompose below 650 °C. Most of the processes that grew the metal burn the ligands of Ru, Rh or Ir, and none confirms the model's growth from a chloride, or of a silicide or an aluminide.", "The model also missed our pass mark on published processes for Co, Cu, Ni, Pt, W and four nitrides, with no silicide or aluminide among them. They were listed beforehand, but the model was then changed after runs on closely related cycles, and a few weren't calculated. In rev-vdW-DF2 it grew the metal in 13 of 15 that did (7 if every adsorbate crowds every other, and 4 in RPBE), though two of those were only a Cu precursor's own decomposition. The count stayed at 13 until more of nitrogen's steps were added, which made it 14, but that came after these results had been seen, so the gain is no test. It grew the metal in just 2 of 12 more that had been set aside as poorer tests. It grew a conducting nitride in 2 of 10 that did, and only from 450 °C. Of 28 that gave an oxide, another nitride or nothing, it wrongly grew the conductor in 11 (4 with that crowding), and nothing in 14. With O₂ or O₃ as the only co-reactant, all 12 processes of Co, Cu, Ni and W really gave oxides, but it gave the metal in 7. It was off by a mean 122 K (23% of the absolute temperature; +89 K with its sign) in 11 lowest reported temperatures of growth, most of all on the nitrides, against 79 K for guessing their median. In 11 temperatures of decomposition, many only bounds and none on Cu or Ni, it was off by 264 K (51%; +264 K), or 135 K (26%; +84 K) with graphite, against 66 K. Those figures count as 650 °C the 2 that didn't grow below that, and the 7 that didn't decompose (1 with graphite).", "Against the tabulated enthalpies of 26 whole reactions of 12 precursors (halides, carbonyls and RuO₄), for each molecule of precursor, the mean absolute error was 1.57 eV (47% of the mean size) in rev-vdW-DF2, 1.59 (47%) in r²SCAN+rVV10, 1.94 (57%) in optB88-vdW and 1.76 (52%) in RPBE. Every one was too far uphill in every method, so the methods' spread doesn't show this error. VASP repeated three of them in all but RPBE, and was a further 0.05 to 0.36 eV uphill (2% to 13% of the error). In rev-vdW-DF2, 93 differences between them of over 0.3 eV (5.1 on average) were 15% off, and 95% had the right sign. So rev-vdW-DF2 missed our pass mark (0.5 eV and 15%). For 3 that burn two precursors' ligands, the mean absolute error was 5.53 eV (8.9% of the mean size) in rev-vdW-DF2, 4.46 (7.1%) in r²SCAN+rVV10, 5.67 (9.1%) in optB88-vdW and 4.88 (7.8%) in RPBE. So rev-vdW-DF2 missed our pass mark (the same).", "Against 15 barriers of small molecules on Ru, Rh, Ir and NiAl, derived from measurements (three are those of functionals that match molecular beams, one of them RPBE), the mean absolute error was 0.41 eV (46% of the mean size) in rev-vdW-DF2, 0.50 (55%) in r²SCAN+rVV10, 0.35 (39%) in optB88-vdW and 0.16 (18%) in RPBE. On average rev-vdW-DF2 put the 7 from the gas 0.56 eV (77%) too low, the 5 splittings on the surface 0.29 eV (31%) too low and the 3 recombinations 0.28 eV (22%) too high. In rev-vdW-DF2, 29 differences between them of over 0.2 eV (0.87 on average) were 58% off, and 86% had the right sign. So rev-vdW-DF2 missed our pass mark (0.2 eV and 25%, with differences under 50% off and 85% right in sign). RPBE met it. Trends between faces are barely tested. No measured case had a halogen, a precursor or a large ligand, or was on Mo or a silicide.", "Against 9 binding energies of H, O and small molecules on Ru, Rh and Ir, derived from measurements, the mean absolute error was 0.33 eV (29% of the mean size) in rev-vdW-DF2, 0.49 (43%) in r²SCAN+rVV10, 0.33 (29%) in optB88-vdW and 0.29 (25%) in RPBE. In rev-vdW-DF2, all of them were too strong. RPBE's error is mostly that of NH₃ and two alkanes, which it binds too weakly or not at all. In rev-vdW-DF2, 7 differences between them of over 0.2 eV (0.61 on average) were 25% off, and 100% had the right sign. So rev-vdW-DF2 missed our pass mark (0.2 eV and 25%, with differences under 50% off and 85% right in sign). Trends between faces are barely tested. No measured case had a halogen, a precursor or a large ligand, or was on Mo or a compound."], "this_network": {"fragments": 115, "steps": {"with a saddle": 213, "with no saddle on their lowest proposed path": 3, "with an estimated top": 4, "dropped, since a fragment of theirs falls apart by itself": 1, "left out for want of a value": 4}, "layers": 14, "left_out": ["Ta((CH3)3CNH)N* + H* → TaN* + (CH3)3CNH2*", "Ta((CH3)3CN)(N(CH3)2)3* + H* → Ta((CH3)3CN)(N(CH3)2)2* + HN(CH3)2*", "Ta((CH3)3CN)(NH)* → Ta((CH3)3CN)* + NH*", "Ta((CH3)3CN)N* → Ta((CH3)3CN)* + N*"]}, "how_steps_are_given": "Each functional's list is the reaction energy and the barrier (electronic, in eV), and log10 of the rate constant per second at 200, 300 and 400 °C. All are for the bare face, and count from reactants that lie apart, so crowding changes them. A rate is the constant times each reactant's coverage, and a landing's is for one site at its dose's pressure. The bonds and the prefactor are rev-vdW-DF2's, and the prefactor goes with the electronic barrier at 300 °C. The lists of fastest steps rank only scissions, chosen transfers and desorption, and not additions or most other reverse steps, which may be faster.", "cycle": {"simulation": "rev-vdW-DF2's at 500 °C", "outcome": "self-limited growth, with solid C favoured; a dose converts or removes nearly all of the main solid within reach, so the amounts may depend on that assumed depth", "its mean cycle's balance for each Ta atom, to two figures, without traces but with side reactions, which an endless supply of gas can make huge": "Ta((CH3)3CN)(N(CH3)2)3(g) + 200000 NH3(g) → 0.0073 Ta5N6(s) + 0.95 TaN(s) + CH3C(CH2)CH3(g) + 0.53 C2H2(g) + 4.9 HCN(g) + 300000 H2(g) + 100000 N2(g)", "route": "One closed route along that cycle's net flows, for one unit of TaN. Others run beside it, so its net reaction needn't be the balance.", "net": {"reaction": "Ta((CH3)3CN)(N(CH3)2)3(g) + 3 NH3(g) → TaN(s) + CH3C(CH2)CH3(g) + 6 HCN(g) + 11 H2(g)", "electronic energy, and free energy at 200, 300 and 400 °C with each gas at 1 bar, in eV": {"rev-vdW-DF2": [13.01, 1.32, -0.55, -2.45], "r²SCAN+rVV10": [14.49, 2.8, 0.93, -0.97], "optB88-vdW": [12.59, 0.9, -0.97, -2.87], "RPBE": [11.79, 0.11, -1.77, -3.66]}, "agreement": "The functionals disagree on the sign at 300 °C, where they differ by up to 2.70 eV, or 256% of its mean size."}, "doses": [{"dose": "Ta((CH3)3CN)(N(CH3)2)3", "sum": "Ta((CH3)3CN)(N(CH3)2)3(g) + 3 C2* → TaN(s) + CH3C(CH2)CH3(g) + 3 CH2CC* + 3 HCN(g) + 5 H2(g)", "steps": [{"step": "Ta((CH3)3CN)(N(CH3)2)3(g) → Ta((CH3)3CN)(N(CH3)2)3*", "rev-vdW-DF2": [-4.03, 0.0, 3.6, 3.6, 3.5], "r²SCAN+rVV10": [-4.59, 0.0, 3.6, 3.6, 3.5], "optB88-vdW": [-4.31, 0.0, 3.6, 3.6, 3.5], "RPBE": [-1.04, 0.0, 3.6, 2.1, 1.0]}, {"step": "Ta((CH3)3CN)(N(CH3)2)3* → Ta((CH3)3CN)(N(CH3)2)2* + N(CH3)2*", "rev-vdW-DF2": [-1.96, 0.05, 13.0, 13.0, 13.0], "r²SCAN+rVV10": [-2.07, 0.08, 12.7, 12.8, 12.9], "optB88-vdW": [-1.94, 0.04, 13.0, 13.1, 13.1], "RPBE": [-1.86, 0.0, 13.0, 13.1, 13.1], "bonds_at_the_saddle": "Ta–N 2.89 Å", "log10_prefactor": 13.5}, {"step": "N(CH3)2* → CH3NCH2* + H*", "times": "3", "rev-vdW-DF2": [-1.17, 0.94, 3.9, 5.5, 6.5], "r²SCAN+rVV10": [-1.27, 1.02, 3.2, 4.8, 6.0], "optB88-vdW": [-1.09, 1.0, 3.4, 5.0, 6.1], "RPBE": [-0.79, 1.09, 2.4, 4.2, 5.4], "bonds_at_the_saddle": "C–H 1.78 Å", "log10_prefactor": 13.7}, {"step": "CH3NCH2* → CH3NCH* + H*", "times": "3", "rev-vdW-DF2": [-0.72, 0.47, 8.9, 9.6, 10.1], "r²SCAN+rVV10": [-0.78, 0.53, 8.3, 9.1, 9.7], "optB88-vdW": [-0.72, 0.47, 8.9, 9.6, 10.1], "RPBE": [-0.63, 0.62, 7.4, 8.3, 9.0], "bonds_at_the_saddle": "C–H 1.70 Å", "log10_prefactor": 13.7}, {"step": "CH3NCH* → CH2NCH* + H*", "times": "3", "rev-vdW-DF2": [-0.49, 1.21, 0.9, 2.9, 4.3], "r²SCAN+rVV10": [-0.57, 1.21, 0.9, 2.9, 4.4], "optB88-vdW": [-0.49, 1.29, 0.0, 2.2, 3.7], "RPBE": [-0.3, 1.37, -0.8, 1.5, 3.1], "bonds_at_the_saddle": "C–H 1.44 Å", "log10_prefactor": 13.6}, {"step": "CH2NCH* → CH2NC* + H*", "times": "3", "rev-vdW-DF2": [0.2, 1.22, 1.4, 3.5, 5.0], "r²SCAN+rVV10": [0.31, 1.34, 0.2, 2.5, 4.1], "optB88-vdW": [0.18, 1.21, 1.6, 3.6, 5.1], "RPBE": [0.16, 1.15, 2.3, 4.2, 5.6], "bonds_at_the_saddle": "C–H 1.75 Å", "log10_prefactor": 14.3}, {"step": "CH2NC* → CN* + CH2*", "times": "3", "rev-vdW-DF2": [-0.87, 0.96, 3.8, 5.5, 6.7], "r²SCAN+rVV10": [-0.98, 0.91, 4.3, 5.9, 7.0], "optB88-vdW": [-0.86, 0.91, 4.3, 5.9, 7.1], "RPBE": [-0.82, 1.01, 3.3, 5.1, 6.3], "bonds_at_the_saddle": "N–C 2.11 Å", "log10_prefactor": 13.9}, {"step": "C2* + CH2* → CH2CC*", "times": "3", "rev-vdW-DF2": [0.0, 1.45, -2.7, 0.1, 2.0], "r²SCAN+rVV10": [0.1, 1.51, -3.3, -0.5, 1.5], "optB88-vdW": [0.0, 1.4, -2.2, 0.5, 2.3], "RPBE": [-0.12, 1.35, -1.7, 0.9, 2.7], "bonds_at_the_saddle": "C–C 2.32 Å", "log10_prefactor": 12.8}, {"step": "CN* + H* → HCN*", "times": "3", "rev-vdW-DF2": [0.04, 1.09, 2.1, 4.1, 5.4], "r²SCAN+rVV10": [-0.03, 1.1, 1.9, 3.9, 5.3], "optB88-vdW": [0.06, 1.09, 2.1, 4.0, 5.4], "RPBE": [0.06, 1.11, 1.9, 3.9, 5.3], "bonds_at_the_saddle": "C–H 1.75 Å", "log10_prefactor": 13.6}, {"step": "HCN* → HCN(g)", "times": "3", "rev-vdW-DF2": [3.3, 3.3, -17.3, -11.3, -7.1], "r²SCAN+rVV10": [3.65, 3.65, -21.1, -14.4, -9.7], "optB88-vdW": [3.25, 3.25, -16.8, -10.9, -6.7], "RPBE": [2.44, 2.44, -8.3, -3.8, -0.7], "log10_prefactor": 17.7}, {"step": "2 H* → H2(g)", "times": "5", "note": "No minimum was found for H2*, whose pieces stand for it.", "rev-vdW-DF2": [1.92, 1.92, -4.5, -1.0, 1.4], "r²SCAN+rVV10": [2.09, 2.09, -6.3, -2.5, 0.2], "optB88-vdW": [1.9, 1.9, -4.3, -0.9, 1.6], "RPBE": [1.61, 1.61, -1.2, 1.7, 3.8], "log10_prefactor": 15.9}, {"step": "Ta((CH3)3CN)(N(CH3)2)2N* → Ta((CH3)3CN)(N(CH3)2)N* + N(CH3)2*", "rev-vdW-DF2": [-0.95, 0.3, 7.8, 8.4, 8.8], "r²SCAN+rVV10": [-1.02, 0.31, 7.6, 8.2, 8.6], "optB88-vdW": [-0.84, 0.39, 6.8, 7.6, 8.1], "RPBE": [-0.71, 0.84, 2.1, 3.6, 4.7], "bonds_at_the_saddle": "Ta–N 3.05 Å", "log10_prefactor": 11.0}, {"step": "Ta((CH3)3CN)(N(CH3)2)N* → Ta((CH3)3CN)N* + N(CH3)2*", "rev-vdW-DF2": [0.09, 0.97, 2.5, 4.2, 5.5], "r²SCAN+rVV10": [0.2, 1.06, 1.5, 3.4, 4.8], "optB88-vdW": [0.08, 0.93, 2.9, 4.6, 5.8], "RPBE": [0.0, 0.9, 3.2, 4.8, 6.0], "bonds_at_the_saddle": "Ta–N 2.85 Å", "log10_prefactor": 12.8}, {"step": "Ta((CH3)3CN)N* → TaN* + (CH3)3CN*", "note": "Its lowest proposed path only rose, with no saddle, so the barrier is a lower bound for that path.", "rev-vdW-DF2": [-0.11, 1.17, -0.3, 1.9, 3.4], "r²SCAN+rVV10": [-0.18, 1.31, -1.7, 0.7, 2.4], "optB88-vdW": [-0.24, 1.16, -0.1, 2.0, 3.5], "RPBE": [-0.03, 1.54, -4.2, -1.4, 0.6], "log10_prefactor": 12.2}, {"step": "(CH3)3CN* → CH3C(CH2)(CH3)N* + H*", "rev-vdW-DF2": [-0.48, 1.1, 1.6, 3.4, 4.7], "r²SCAN+rVV10": [-0.53, 1.16, 1.0, 3.0, 4.3], "optB88-vdW": [-0.47, 1.19, 0.6, 2.6, 4.0], "RPBE": [-0.33, 1.22, 0.3, 2.4, 3.8], "bonds_at_the_saddle": "C–H 1.50 Å", "log10_prefactor": 13.1}, {"step": "CH3C(CH2)(CH3)N* → CH3C(CH2)CH3* + N*", "rev-vdW-DF2": [-0.39, 0.71, 6.2, 7.5, 8.4], "r²SCAN+rVV10": [-0.48, 0.76, 5.6, 7.0, 8.0], "optB88-vdW": [-0.35, 0.66, 6.7, 7.9, 8.7], "RPBE": [-0.23, 0.6, 7.3, 8.4, 9.2], "bonds_at_the_saddle": "C–N 2.24 Å", "log10_prefactor": 13.7}, {"step": "Ta((CH3)3CN)(N(CH3)2)2* + N* → Ta((CH3)3CN)(N(CH3)2)2N*", "note": "Its lowest proposed path had no saddle. Any further barrier is the height of a pose on that path over the lowest one.", "rev-vdW-DF2": [0.24, 0.81, 3.6, 5.3, 6.4], "r²SCAN+rVV10": [0.32, 0.91, 2.5, 4.4, 5.6], "optB88-vdW": [0.27, 0.86, 3.1, 4.8, 6.0], "RPBE": [-0.07, 0.94, 2.3, 4.2, 5.5], "log10_prefactor": 12.4}, {"step": "CH3C(CH2)CH3* → CH3C(CH2)CH3(g)", "rev-vdW-DF2": [1.93, 1.93, -2.0, 1.5, 3.9], "r²SCAN+rVV10": [2.23, 2.23, -5.2, -1.2, 1.7], "optB88-vdW": [1.9, 1.9, -1.7, 1.7, 4.1], "RPBE": [0.57, 0.57, 12.5, 13.1, 13.1], "log10_prefactor": 18.4}, {"step": "TaN* → TaN(s), as at a kink, with no saddle by assumption", "reaction_energy_eV": {"rev-vdW-DF2": -1.39, "r²SCAN+rVV10": -1.53, "optB88-vdW": -1.29, "RPBE": -1.14}}]}, {"dose": "NH3", "sum": "3 CH2CC* + 3 NH3(g) → 3 HCN(g) + 6 H2(g) + 3 C2*", "steps": [{"step": "CH2CC* → C2* + CH2*", "times": "3", "rev-vdW-DF2": [0.0, 1.44, -1.4, 1.2, 3.0], "r²SCAN+rVV10": [-0.1, 1.41, -1.1, 1.5, 3.3], "optB88-vdW": [0.0, 1.4, -0.9, 1.6, 3.3], "RPBE": [0.12, 1.47, -1.7, 0.9, 2.8], "bonds_at_the_saddle": "C–C 2.32 Å", "log10_prefactor": 13.8}, {"step": "NH3(g) → NH3*", "times": "3", "rev-vdW-DF2": [-1.69, 0.0, 5.3, 5.2, 5.2], "r²SCAN+rVV10": [-1.84, 0.0, 5.3, 5.2, 5.2], "optB88-vdW": [-1.72, 0.0, 5.3, 5.2, 5.2], "RPBE": [-1.22, 0.0, 5.3, 5.2, 5.2]}, {"step": "CH2* → CH* + H*", "times": "3", "rev-vdW-DF2": [-0.75, 0.37, 9.6, 10.2, 10.6], "r²SCAN+rVV10": [-0.84, 0.37, 9.6, 10.2, 10.6], "optB88-vdW": [-0.77, 0.36, 9.7, 10.3, 10.7], "RPBE": [-0.71, 0.38, 9.5, 10.1, 10.6], "bonds_at_the_saddle": "C–H 1.66 Å", "log10_prefactor": 13.5}, {"step": "NH3* → NH2* + H*", "times": "3", "rev-vdW-DF2": [-1.23, 0.82, 5.1, 6.3, 7.1], "r²SCAN+rVV10": [-1.3, 0.83, 4.9, 6.1, 7.0], "optB88-vdW": [-1.26, 0.85, 4.7, 6.0, 6.9], "RPBE": [-1.04, 0.94, 3.7, 5.2, 6.2], "bonds_at_the_saddle": "N–H 1.40 Å", "log10_prefactor": 13.4}, {"step": "NH2* → NH* + H*", "times": "3", "rev-vdW-DF2": [-0.64, 1.0, 4.3, 5.8, 6.9], "r²SCAN+rVV10": [-0.66, 1.03, 3.9, 5.5, 6.7], "optB88-vdW": [-0.66, 1.06, 3.6, 5.3, 6.5], "RPBE": [-0.55, 1.1, 3.2, 4.9, 6.2], "bonds_at_the_saddle": "N–H 1.44 Å", "log10_prefactor": 14.6}, {"step": "CH* + NH* → CHNH*", "times": "3", "rev-vdW-DF2": [0.8, 2.49, -13.7, -9.1, -5.8], "r²SCAN+rVV10": [0.86, 2.64, -15.3, -10.4, -6.9], "optB88-vdW": [0.9, 2.55, -14.3, -9.6, -6.2], "RPBE": [0.94, 2.68, -15.7, -10.7, -7.2], "bonds_at_the_saddle": "C–N 2.22 Å", "log10_prefactor": 12.9}, {"step": "CHNH* → HCN* + H*", "times": "3", "rev-vdW-DF2": [-0.45, 1.15, 2.3, 4.2, 5.5], "r²SCAN+rVV10": [-0.49, 1.21, 1.6, 3.6, 5.0], "optB88-vdW": [-0.46, 1.22, 1.6, 3.6, 5.0], "RPBE": [-0.34, 1.15, 2.2, 4.1, 5.5], "bonds_at_the_saddle": "N–H 1.34 Å", "log10_prefactor": 14.3}, {"step": "HCN* → HCN(g)", "times": "3", "values": "as above"}, {"step": "2 H* → H2(g)", "times": "6", "values": "as above"}]}]}, "competing_reactions": {"fastest_steps_of_each_reactant_and_ligand": {"Ta((CH3)3CN)(N(CH3)2)3*": [{"step": "Ta((CH3)3CN)(N(CH3)2)3* → Ta((CH3)3CN)(N(CH3)2)2* + N(CH3)2*", "values": "as above"}, {"step": "Ta((CH3)3CN)(N(CH3)2)3* → Ta((CH3)3CN)(CH3NCH2)(N(CH3)2)2* + H*", "rev-vdW-DF2": [-0.95, 0.29, 11.6, 11.9, 12.1], "r²SCAN+rVV10": [-1.01, 0.27, 11.9, 12.1, 12.3], "optB88-vdW": [-0.9, 0.38, 10.7, 11.2, 11.5], "RPBE": [-0.85, 0.37, 10.9, 11.3, 11.6], "bonds_at_the_saddle": "C–H 1.43 Å", "log10_prefactor": 14.5}, {"step": "Ta((CH3)3CN)(N(CH3)2)3* → Ta(CH3C(CH2)(CH3)N)(N(CH3)2)3* + H*", "rev-vdW-DF2": [-0.73, 0.43, 9.9, 10.4, 10.7], "r²SCAN+rVV10": [-0.82, 0.35, 10.7, 11.0, 11.2], "optB88-vdW": [-0.75, 0.52, 8.9, 9.5, 10.0], "RPBE": [-0.53, 0.68, 7.2, 8.1, 8.8], "bonds_at_the_saddle": "C–H 1.46 Å", "log10_prefactor": 14.1}, {"step": "Ta((CH3)3CN)(N(CH3)2)3* → Ta((CH3)3CN)(N(CH3)2)3(g)", "rev-vdW-DF2": [4.03, 4.03, -19.0, -11.8, -6.7], "r²SCAN+rVV10": [4.59, 4.59, -25.0, -16.7, -10.9], "optB88-vdW": [4.31, 4.31, -22.0, -14.2, -8.8], "RPBE": [1.04, 1.04, 12.8, 13.1, 13.1], "log10_prefactor": 23.7}], "NH3*": [{"step": "NH3* + N* → NH2* + NH*", "rev-vdW-DF2": [-1.19, 0.25, 10.9, 11.1, 11.2], "r²SCAN+rVV10": [-1.27, 0.26, 10.7, 11.0, 11.1], "optB88-vdW": [-1.19, 0.29, 10.4, 10.7, 10.9], "RPBE": [-1.02, 0.39, 9.4, 9.8, 10.2], "bonds_at_the_saddle": "N–H 1.34 Å, N–H 1.34 Å", "log10_prefactor": 13.2}, {"step": "NH3* + NH* → 2 NH2*", "rev-vdW-DF2": [-0.59, 0.72, 5.4, 6.5, 7.2], "r²SCAN+rVV10": [-0.64, 0.74, 5.2, 6.3, 7.1], "optB88-vdW": [-0.6, 0.77, 4.8, 6.0, 6.9], "RPBE": [-0.49, 0.88, 3.7, 5.1, 6.1], "bonds_at_the_saddle": "N–H 1.34 Å, H–N 1.35 Å", "log10_prefactor": 12.8}, {"step": "NH3* → NH2* + H*", "values": "as above"}, {"step": "NH3* → NH3(g)", "rev-vdW-DF2": [1.69, 1.69, -1.3, 1.6, 3.6], "r²SCAN+rVV10": [1.84, 1.84, -3.0, 0.2, 2.5], "optB88-vdW": [1.72, 1.72, -1.6, 1.3, 3.4], "RPBE": [1.22, 1.22, 3.7, 5.7, 7.1], "log10_prefactor": 16.4}], "(CH3)3CN*": [{"step": "(CH3)3CN* → CH3C(CH2)(CH3)N* + H*", "values": "as above"}], "N(CH3)2*": [{"step": "N(CH3)2* → CH3NCH2* + H*", "values": "as above"}, {"step": "N(CH3)2* + NH3* → HN(CH3)2* + NH2*", "rev-vdW-DF2": [-0.35, 1.1, 1.5, 3.3, 4.6], "r²SCAN+rVV10": [-0.37, 1.15, 0.9, 2.9, 4.2], "optB88-vdW": [-0.35, 1.12, 1.2, 3.1, 4.4], "RPBE": [-0.29, 1.18, 0.6, 2.6, 4.0], "bonds_at_the_saddle": "N–H 1.31 Å, N–H 1.30 Å", "log10_prefactor": 13.0}]}, "the_precursor_alone": {"about": "One dose and purge of the precursor on the clean face at 400 °C, in rev-vdW-DF2's simulation.", "gases_given_off_less_taken_up_per_nm2": {"H2(g)": 22, "HCN(g)": 9.3, "Ta((CH3)3CN)(N(CH3)2)3(g)": -3.1, "CH3C(CH2)CH3(g)": 3.0}, "left_on_each_nm2": {"CH2CC*": 2.7, "CH*": 1.5, "C2*": 0.14, "H*": 0.11}, "one_of_its_routes": "Ta((CH3)3CN)(N(CH3)2)3(g) → TaN(s) + CH3C(CH2)CH3(g) + CH2CC* + 3 HCN(g) + 7 H2(g)", "steps": [{"step": "Ta((CH3)3CN)(N(CH3)2)3(g) → Ta((CH3)3CN)(N(CH3)2)3*", "values": "as above"}, {"step": "Ta((CH3)3CN)(N(CH3)2)3* → Ta((CH3)3CN)(N(CH3)2)2* + N(CH3)2*", "values": "as above"}, {"step": "Ta((CH3)3CN)(N(CH3)2)2* → Ta((CH3)3CN)(N(CH3)2)* + N(CH3)2*", "rev-vdW-DF2": [-0.06, 0.95, 3.3, 5.1, 6.4], "r²SCAN+rVV10": [0.0, 1.08, 2.0, 4.0, 5.4], "optB88-vdW": [-0.08, 0.93, 3.6, 5.3, 6.5], "RPBE": [-0.22, 0.65, 6.6, 7.8, 8.7], "bonds_at_the_saddle": "Ta–N 3.23 Å", "log10_prefactor": 13.5}, {"step": "Ta((CH3)3CN)(N(CH3)2)* → Ta((CH3)3CN)* + N(CH3)2*", "note": "Its top isn't a converged saddle, but is held where a learned potential's was.", "rev-vdW-DF2": [0.38, 0.6, 7.0, 8.1, 8.8], "r²SCAN+rVV10": [0.4, 0.66, 6.4, 7.6, 8.4], "optB88-vdW": [0.39, 0.67, 6.2, 7.4, 8.3], "RPBE": [0.38, 0.56, 7.5, 8.5, 9.1], "log10_prefactor": 13.4}, {"step": "Ta((CH3)3CN)* → Ta(CH3C(CH2)(CH3)N)* + H*", "rev-vdW-DF2": [-0.99, 0.31, 10.5, 10.9, 11.1], "r²SCAN+rVV10": [-1.06, 0.31, 10.5, 10.9, 11.2], "optB88-vdW": [-0.91, 0.42, 9.3, 9.9, 10.3], "RPBE": [-0.78, 0.49, 8.6, 9.3, 9.8], "bonds_at_the_saddle": "C–H 1.43 Å", "log10_prefactor": 13.6}, {"step": "Ta(CH3C(CH2)(CH3)N)* → Ta* + CH3C(CH2)(CH3)N*", "rev-vdW-DF2": [0.75, 1.16, 0.9, 3.0, 4.4], "r²SCAN+rVV10": [0.86, 1.2, 0.4, 2.6, 4.1], "optB88-vdW": [0.7, 1.14, 1.1, 3.1, 4.6], "RPBE": [0.8, 1.38, -1.5, 1.0, 2.8], "bonds_at_the_saddle": "Ta–N 3.17 Å", "log10_prefactor": 13.2}, {"step": "CH3C(CH2)(CH3)N* → CH3C(CH2)CH3* + N*", "values": "as above"}, {"step": "CH3C(CH2)CH3* → CH3C(CH2)CH3(g)", "values": "as above"}, {"step": "N(CH3)2* → CH3NCH2* + H*", "times": "3", "values": "as above"}, {"step": "CH3NCH2* → CH3NCH* + H*", "times": "3", "values": "as above"}, {"step": "CH3NCH* → CH2NCH* + H*", "times": "3", "values": "as above"}, {"step": "CH2NCH* → CH2NC* + H*", "times": "3", "values": "as above"}, {"step": "CH2NC* → CN* + CH2*", "times": "3", "values": "as above"}, {"step": "CH2* → CH* + H*", "values": "as above"}, {"step": "CH2* + CH* → CH2CH*", "rev-vdW-DF2": [0.55, 1.72, -5.7, -2.4, -0.1], "r²SCAN+rVV10": [0.57, 1.85, -7.1, -3.6, -1.1], "optB88-vdW": [0.64, 1.67, -5.2, -2.0, 0.2], "RPBE": [0.74, 1.65, -4.9, -1.8, 0.4], "bonds_at_the_saddle": "C–C 2.55 Å", "log10_prefactor": 12.7}, {"step": "CH2CH* → C2H2* + H*", "rev-vdW-DF2": [-0.9, 0.38, 9.9, 10.6, 11.0], "r²SCAN+rVV10": [-0.91, 0.44, 9.3, 10.0, 10.6], "optB88-vdW": [-0.94, 0.33, 10.5, 11.0, 11.4], "RPBE": [-0.94, 0.32, 10.6, 11.1, 11.5], "bonds_at_the_saddle": "C–H 1.74 Å", "log10_prefactor": 13.9}, {"step": "C2H2* → CHC* + H*", "rev-vdW-DF2": [0.04, 1.29, 1.2, 3.3, 4.9], "r²SCAN+rVV10": [0.06, 1.4, 0.0, 2.4, 4.0], "optB88-vdW": [0.06, 1.29, 1.2, 3.3, 4.9], "RPBE": [0.17, 1.41, -0.1, 2.3, 4.0], "bonds_at_the_saddle": "C–H 1.88 Å", "log10_prefactor": 14.7}, {"step": "CHC* → C2* + H*", "rev-vdW-DF2": [-0.42, 0.94, 4.3, 5.9, 7.0], "r²SCAN+rVV10": [-0.46, 0.95, 4.2, 5.8, 6.9], "optB88-vdW": [-0.46, 0.91, 4.6, 6.1, 7.2], "RPBE": [-0.35, 0.98, 3.8, 5.5, 6.7], "bonds_at_the_saddle": "C–H 1.67 Å", "log10_prefactor": 14.1}, {"step": "CN* + H* → HCN*", "times": "3", "values": "as above"}, {"step": "HCN* → HCN(g)", "times": "3", "values": "as above"}, {"step": "C2* + CH2* → CH2CC*", "values": "as above"}, {"step": "2 H* → H2(g)", "times": "7", "values": "as above"}, {"step": "Ta* → Ta(s)", "reaction_energy_eV": {"rev-vdW-DF2": -1.59, "r²SCAN+rVV10": -1.78, "optB88-vdW": -1.56, "RPBE": -1.72}}, {"step": "4/5 Ta(s) + N* → 1/5 Ta4N5(s)", "times": "5/4", "reaction_energy_eV": {"rev-vdW-DF2": -0.67, "r²SCAN+rVV10": -0.7, "optB88-vdW": -0.65, "RPBE": -0.39}}, {"step": "1/3 Ta4N5(s) → 2/3 Ta2N(s) + N*", "times": "3/4", "reaction_energy_eV": {"rev-vdW-DF2": 0.13, "r²SCAN+rVV10": 0.13, "optB88-vdW": 0.16, "RPBE": -0.11}}, {"step": "Ta2N(s) + N* → 2 TaN(s)", "times": "1/2", "reaction_energy_eV": {"rev-vdW-DF2": -0.68, "r²SCAN+rVV10": -0.75, "optB88-vdW": -0.69, "RPBE": -0.36}}]}, "by_thermodynamics": {"about": "Each reactant's most favourable overall reaction by itself or with the film, whatever its rate, among the calculated solids and this network's gases, by rev-vdW-DF2's free energy at 300 °C.", "Ta((CH3)3CN)(N(CH3)2)3": {"reaction": "14 TaN(s) + Ta((CH3)3CN)(N(CH3)2)3(g) → 3 Ta5N6(s) + 13/4 C(s) + 27/4 CH4(g)", "electronic energy, and free energy at 200, 300 and 400 °C with each gas at 1 bar, in eV": {"rev-vdW-DF2": [-6.38, -10.65, -11.39, -12.12], "r²SCAN+rVV10": [-6.6, -10.87, -11.61, -12.34], "optB88-vdW": [-6.59, -10.86, -11.6, -12.33], "RPBE": [-5.68, -9.94, -10.69, -11.41]}, "agreement": "The functionals agree on the sign at 300 °C, where they differ by up to 0.92 eV, or 8% of its mean size."}, "NH3": {"reaction": "5 TaN(s) + NH3(g) → Ta5N6(s) + 3/2 H2(g)", "electronic energy, and free energy at 200, 300 and 400 °C with each gas at 1 bar, in eV": {"rev-vdW-DF2": [-0.01, -0.57, -0.62, -0.67], "r²SCAN+rVV10": [0.12, -0.44, -0.49, -0.54], "optB88-vdW": [-0.15, -0.71, -0.76, -0.81], "RPBE": [0.42, -0.15, -0.19, -0.25]}, "agreement": "The functionals agree on the sign at 300 °C, where they differ by up to 0.57 eV, or 111% of its mean size."}}, "decomposition_in_the_gas": {"method": "Single points in Gaussian bases in our DFT code, on PBE0-D3(BJ) structures, for the single steps that a search with the learned potential OrbMol-v2 found likeliest. Saddles have transition-state theory's rates, and bonds that break without one a ceiling, from rejoining at every collision. The rates are for 10 Pa of the vapour in 100 Pa of N2, and are forward ones alone, so less is lost where the products rejoin. Surfaces, chains and routes of several steps aren't counted, and can be far faster. Against 5 measured rates of silanes' and aluminium alkyls' eliminations at high pressure, the rates were off by a mean factor of 18.1 in ωB97M-V, 19.8 in PBE0-D3(BJ) and 86.0 in r²SCAN-D4. As free-energy barriers, in ωB97M-V, 8 differences between them of over 0.2 eV (0.68 on average) were 29% off, and 100% had the right sign. So ωB97M-V missed our pass mark (tenfold, with differences under 50% off and 85% right in sign). No transition metal's rate was checked, nor the slowing at low pressure. These rates aren't in the simulation.", "Ta((CH3)3CN)(N(CH3)2)3": {"fastest_at_400_°C": "Ta((CH3)3CN)(N(CH3)2)3 → Ta((CH3)3CN)(CH3NCH2)(N(CH3)2) + HN(CH3)2", "log10 of a ceiling on the calculated channels' forward rate per second at 200, 300 and 400 °C": {"ωB97M-V": [-7.6, -3.8, -0.8], "PBE0-D3(BJ)": [-8.4, -4.2, -0.8], "r²SCAN-D4": [-7.3, -3.5, -0.3], "ωB97M(2)": [-7.4, -3.7, -0.9]}}, "NH3": {"fastest_at_400_°C": "NH3 → NH2 + H", "log10 of a ceiling on the calculated channels' forward rate per second at 200, 300 and 400 °C": {"ωB97M-V": [-38.2, -29.6, -23.6], "PBE0-D3(BJ)": [-36.8, -28.6, -22.7], "r²SCAN-D4": [-36.3, -28.1, -22.3], "ωB97M(2)": [-38.4, -29.8, -23.8], "CCSD(T)": [-37.9, -29.4, -23.5]}}}}, "simulated_growth": {"about": "Simulated every 25 °C. Growth is the metal's atoms a nm² in the last cycle, and counts from 0.15. It's unlimited, as in chemical vapour deposition, if it's over 30 or if a dose of the precursor by itself still deposits over a quarter as much after 200 to 1,900 s of it, on the shared steps, which lack any traps or routes that this cycle's add. That deposit may then still be changing, by tenfold or more. What one reactant deposits otherwise is named at about that share, and etching is a net loss of the metal. Such rates assume an endless supply of gas. Self-limited growth needn't be saturated, since the cycle may clear the residues that stop a reactant by itself. A window is where growth is self-limited, the metal's share of the deposit is within 9 at.% of the film's, the precursor doesn't go on depositing with its residues, and no foreign solid is named. One is named only if it's favoured at the end of every dose (in unlimited growth, of the precursor's), among the elements and the incomplete set of compounds, nearly all binary, that were calculated. The face also has to hold over one atom a nm² of each of its foreign elements, even if only in whole ligands, so a solid may be favoured within a window too. Of several, the one that gains most for each of its atoms is named, though another may be more stable. Where the cycles swing, and no solid passes that test in all of them, one that passes it in over half of them is named. All four functionals put every checked deposition from a halide, a carbonyl or RuO4 too far uphill, by about half of its enthalpy's mean size, so a lack of growth, or etching, may be false even where they agree.", "doubt": "On a nitride the model has only some of the states through which a real cycle may run, and the metal has to lose its halogens and organic ligands before it joins the film. That can decide the outcome, so a lack of growth may be false. At 500 °C in RPBE the deposit has over 1.25 N for each Ta, so it's partly or wholly a higher nitride, though within 9 at.% of TaN. The precursor's carbon has no sink in the model's main runs, so any that stays shuts the face, and limits the growth by assumption. A lack of deposition by the precursor alone, or a window's upper end, is therefore no sign that it's stable. In the other limit, if its carbon can also become graphite with no barrier, which may be too easy, the precursor alone first goes on depositing at 275 °C in rev-vdW-DF2. Only bare C atoms and chains become graphite, so any other fragments can jam the face, and delay that by over 100 K. In rev-vdW-DF2 at 325 to 400 °C a dose converts or removes nearly all of the main solid in the one layer within reach, so with a deeper reach it might go on.", "rev-vdW-DF2": {"outcomes": {"50 to 150 °C": "no growth of TaN", "175 to 300 °C": "no growth of TaN, with solid C favoured", "325 to 475 °C": "no growth of TaN, with solid C favoured; a dose converts or removes nearly all of the main solid within reach, so the amounts may depend on that assumed depth", "500 to 525 °C": "self-limited growth, with solid C favoured; a dose converts or removes nearly all of the main solid within reach, so the amounts may depend on that assumed depth", "550 °C": "self-limited growth; a dose converts or removes nearly all of the main solid within reach, so the amounts may depend on that assumed depth", "575 to 650 °C": "no growth of TaN; a dose converts or removes nearly all of the main solid within reach, so the amounts may depend on that assumed depth"}, "°C": [100, 150, 200, 250, 300, 350, 400], "Ta in a cycle": [0, 0, 0.0052, 0.082, 0, 0, 0.0097], "N in a cycle": [0, 0, 0.0087, 0.14, 0.0076, 0, 0.011], "Ta from the precursor alone, with no sink for its carbon": [0, 0, 0.017, 0.0099, 0, 0, 0], "Ta from the precursor alone, if its residues can form solids, and its carbon graphite, with no barrier": [0, 0, 0.017, 0.039, 1.2, 2.5, 5.4], "still_changing_in_the_last_cycle": "250 to 300 °C", "earlier_cycles_that_did_grow_where_the_last_doesn't,_if_ten_or_more": {"250 °C": 47, "275 °C": 55, "300 °C": 18, "325 °C": 11, "350 °C": 11, "375 °C": 12, "400 °C": 11}, "where_the_layer_swings_from_cycle_to_cycle_so_that_the_last_ones'_mean_is_given": "475 to 525 °C", "C left in broken ligands by its first dose": [5.9, 6.2, 6.6, 6.3, 7.5, 8.7, 9.9], "at_400_°C_where_the_cycles_give_no_growth": {"left_on_each_nm2": {"CH2CC*": 5.0, "N*": 3.6, "H*": 0.065}, "most_limiting_step": "NH3* + NH* → 2 NH2*, in the dose and purge of NH3. Its barrier on the bare face is 0.72 eV. Made ten times faster both ways, it raises the growth a few cycles later from 0.0096 to 0.019, the most of 43 tried that pile up no residue. Over the last 20 of 200 more cycles the mean growth is 0.039 with that haste, and 0.009 without."}}, "r²SCAN+rVV10": {"outcomes": {"50 to 175 °C": "no growth of TaN", "200 to 425 °C": "no growth of TaN, with solid C favoured", "450 to 500 °C": "no growth of TaN, with solid C favoured; a dose converts or removes nearly all of the main solid within reach, so the amounts may depend on that assumed depth", "525 to 575 °C": "self-limited growth, with solid C favoured; a dose converts or removes nearly all of the main solid within reach, so the amounts may depend on that assumed depth", "600 to 650 °C": "self-limited growth; a dose converts or removes nearly all of the main solid within reach, so the amounts may depend on that assumed depth"}, "°C": [100, 150, 200, 250, 300, 350, 400], "Ta in a cycle": [0, 0, 0, 0.0056, 0.043, 0.0067, 0], "N in a cycle": [0.019, 0, 0, 0.0092, 0.072, 0.011, 0], "Ta from the precursor alone, with no sink for its carbon": [0, 0, 0, 0.029, 0.019, 0, 0], "Ta from the precursor alone, if its residues can form solids, and its carbon graphite, with no barrier": [0, 0, 0, 0.029, 0.072, 1.7, 5.1], "still_changing_in_the_last_cycle": "300 to 350 °C", "earlier_cycles_that_did_grow_where_the_last_doesn't,_if_ten_or_more": {"300 °C": 27, "325 °C": 34, "350 °C": 17}, "where_the_layer_swings_from_cycle_to_cycle_so_that_the_last_ones'_mean_is_given": "525 to 575 °C", "C left in broken ligands by its first dose": [3.0, 6.5, 6.8, 6.9, 5.7, 8.5, 12], "at_400_°C_where_the_cycles_give_no_growth": {"left_on_each_nm2": {"CH2CC*": 5.0, "N*": 3.6, "H*": 0.79}, "most_limiting_step": "CH3* + H* → CH4*, in the dose and purge of NH3. Its barrier on the bare face is 1.20 eV. Made ten times faster both ways, it raises the growth a few cycles later from 0.0025 to 0.0054, the most of 37 tried that pile up no residue. Over the last 20 of 200 more cycles the mean growth is 0.0073 with that haste, and 0.0025 without."}}, "optB88-vdW": {"outcomes": {"50 to 125 °C": "no growth of TaN", "150 to 400 °C": "no growth of TaN, with solid C favoured", "425 to 475 °C": "no growth of TaN, with solid C favoured; a dose converts or removes nearly all of the main solid within reach, so the amounts may depend on that assumed depth", "500 to 550 °C": "self-limited growth, with solid C favoured; a dose converts or removes nearly all of the main solid within reach, so the amounts may depend on that assumed depth", "575 °C": "self-limited growth; a dose converts or removes nearly all of the main solid within reach, so the amounts may depend on that assumed depth", "600 to 650 °C": "no growth of TaN; a dose converts or removes nearly all of the main solid within reach, so the amounts may depend on that assumed depth"}, "°C": [100, 150, 200, 250, 300, 350, 400], "Ta in a cycle": [0, 0, 0.0065, 0, 0, 0, 0], "N in a cycle": [0.043, 0, 0.011, 0.0068, 0, 0, 0], "Ta from the precursor alone, with no sink for its carbon": [0.0067, 0, 0.016, 0.024, 0, 0, 0], "Ta from the precursor alone, if its residues can form solids, and its carbon graphite, with no barrier": [0.0067, 0, 0.016, 0.15, 2.5, 12, 32], "still_changing_in_the_last_cycle": "225 to 250 °C", "earlier_cycles_that_did_grow_where_the_last_doesn't,_if_ten_or_more": {"250 °C": 14, "275 °C": 15}, "where_the_layer_swings_from_cycle_to_cycle_so_that_the_last_ones'_mean_is_given": "475 to 525 °C", "C left in broken ligands by its first dose": [4.8, 6.3, 6.9, 5.2, 9.9, 14, 14], "at_400_°C_where_the_cycles_give_no_growth": {"left_on_each_nm2": {"CH2CC*": 5.0, "N*": 3.6}, "most_limiting_step": "CH2* + NH* → CH2NH*, in the dose and purge of NH3. Its barrier on the bare face is 2.09 eV. Made ten times faster both ways, it raises the growth a few cycles later from 0.0022 to 0.0069, the most of 49 tried that pile up no residue. Over the last 20 of 200 more cycles the mean growth is 0.0075 with that haste, and 0.0022 without."}}, "RPBE": {"outcomes": {"50 °C": "no growth of TaN", "75 to 100 °C": "no growth of TaN, with solid TaC favoured", "125 to 350 °C": "no growth of TaN, with solid C favoured", "375 to 450 °C": "no growth of TaN", "475 °C": "self-limited growth, off the film's composition", "500 °C": "self-limited growth", "525 °C": "self-limited growth; a dose converts or removes nearly all of the main solid within reach, so the amounts may depend on that assumed depth", "550 to 650 °C": "no growth of TaN; a dose converts or removes nearly all of the main solid within reach, so the amounts may depend on that assumed depth"}, "°C": [100, 150, 200, 250, 300, 350, 400], "Ta in a cycle": [0, 0, 0, 0, 0, 0.006, 0.017], "N in a cycle": [0, 0.0081, 0, 0, 0, 0.0099, 0.028], "Ta from the precursor alone, with no sink for its carbon": [0, 0, 0, 0, 0, 0, 0], "Ta from the precursor alone, if its residues can form solids, and its carbon graphite, with no barrier": [0, 0, 0, 0, 0, 0, 0], "still_changing_in_the_last_cycle": "525 to 575 °C", "C left in broken ligands by its first dose": [3.7, 5.9, 5.9, 2.9, 2.4, 2.4, 2.4], "at_400_°C_where_the_cycles_give_no_growth": {"left_on_each_nm2": {"N*": 3.6, "CN*": 1.8}, "most_limiting_step": "HCN* → HCN(g), in the dose and purge of NH3. Its barrier on the bare face is 2.44 eV. Made ten times faster both ways, it raises the growth a few cycles later from 0.017 to 0.065, the most of 40 tried that pile up no residue. Over the last 20 of 200 more cycles the mean growth is 0.065 with that haste, and 0.017 without."}}, "rev-vdW-DF2, if every adsorbate crowds every other": {"50 to 125 °C": "no growth of TaN", "150 to 525 °C": "no growth of TaN, with solid C favoured", "550 to 575 °C": "no growth of TaN, with solid C favoured; a dose converts or removes nearly all of the main solid within reach, so the amounts may depend on that assumed depth", "600 °C": "no growth of TaN, with solid C favoured", "625 °C": "no growth of TaN, with solid C favoured; a dose converts or removes nearly all of the main solid within reach, so the amounts may depend on that assumed depth", "650 °C": "self-limited growth; a dose converts or removes nearly all of the main solid within reach, so the amounts may depend on that assumed depth"}}, "one_simulated_cycle": {"about": "The mean of the last 29 of the 100 cycles, which swing, of rev-vdW-DF2's simulation at 500 °C, on each nm². Only the largest amounts are given.", "doses": [{"dose": "Ta((CH3)3CN)(N(CH3)2)3", "gases_given_off_less_taken_up": {"H2(g)": 1.4, "HCN(g)": 0.68, "Ta((CH3)3CN)(N(CH3)2)3(g)": -0.23, "CH3C(CH2)CH3(g)": 0.23, "N2(g)": 0.041}, "left_after_its_purge": {"N*": 3.4, "C2*": 2.3, "CH2CC*": 1.9}, "change_in_solids": {"TaN(s)": 0.23}}, {"dose": "NH3", "gases_given_off_less_taken_up": {"H2(g)": 69000, "NH3(g)": -46000, "N2(g)": 23000, "HCN(g)": 0.43, "C2H2(g)": 0.12, "CH4(g)": 0.0058}, "left_after_its_purge": {"N*": 3.5, "C2*": 2.6, "CH2CC*": 1.4}, "change_in_solids": {}}]}, "simulated_window_up_to_400_°C": {"rev-vdW-DF2": "none", "r²SCAN+rVV10": "none", "optB88-vdW": "none", "RPBE": "none", "agreement": "No functional has one.", "rev-vdW-DF2, if every adsorbate crowds every other": "none", "rev-vdW-DF2, if the steps whose tops weren't found have no barrier": "none"}}